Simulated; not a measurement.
{"formula": "Lu2MoO6", "space_group": "I-42m", "property": "effective masses", "method": {"name": "r²SCAN without spin–orbit coupling or phonons, as the bare bands' conductivity masses, averaged over each edge's carriers at 300 K", "program": "The DFT code and BoltzTraP2 26.3.1", "known_error": "In our tests against HSE06 with spin–orbit coupling, r²SCAN's mean masses were 8% off for the electrons of 12 semiconductors and 13% off for the holes of nine, which were mostly too light."}, "notes": ["A carrier's mass is the harmonic mean over directions.", "The distance to the next band is the least at one k-point, among the states within 0.1 eV of the edge.", "r²SCAN puts lutetium's filled 4f level too high, so it may form the valence top here or mix into it, where a real crystal's doesn't.", "Values are capped at 50 mₑ. A heavier mass is only rough, and the interpolation's noise can make it far too light.", "Coordinates of k are in the reciprocal axes of the conventional cell.", "The remaining notes are on the crystal's structure and ground state.", "In a wide-gap oxide of Ti, V, Nb, Ta, Mo or W, the gap in r²SCAN is typically 0 to 15% below the measured edge of absorption, by our tests."], "structure": {"cell": {"a": 4.007, "c": 15.108}, "sites": [["Lu", "4e", 0, 0, 0.3144], ["Mo", "2a", 0, 0, 0], ["O", "4d", 0, 0.5, 0.25], ["O", "8i", 0.2458, 0.2458, 0.0718]], "relaxed_in": "r²SCAN", "starting_structure": "a calculated one from the Alexandria database"}, "values": {"electron_mass_mₑ": 2.9, "electron_masses_by_direction_mₑ": {"in the ab plane": 2.0, "along c": "over 50"}, "electron_density_of_states_mass_mₑ": 7.7, "effective_density_of_conduction_states_at_300_K_per_cm3": 5.3e+20, "conduction_bottom_at": "zone-boundary point k = (0.5, 0, 0.5)", "distance_to_the_next_conduction_band_eV": 0.72, "hole_mass_mₑ": 2.4, "hole_masses_by_direction_mₑ": {"in the ab plane": 1.6, "along c": "over 50"}, "hole_density_of_states_mass_mₑ": 13, "effective_density_of_valence_states_at_300_K_per_cm3": 1.2e+21, "valence_top_at": "near k = (0.26, 0.26, 1)", "distance_to_the_next_valence_band_eV": 0.0}, "ground_state": {"method": "r²SCAN", "program": "dft", "energy_above_hull_meV_per_atom": 63, "magnetic_order": "none"}, "notes_on_the_results": {"notes": ["Electrons, whose edge lies at the zone-boundary point k = (0.5, 0, 0.5): 1.97 mₑ in the ab plane and 120 along c, with a harmonic mean of 2.93. Their density-of-states mass, with all bands and valleys, is 7.65 mₑ. At the edge's own wavevector, the next band lies 0.98 eV higher. Among the states within 0.1 eV of the edge, that vertical distance falls to about 0.72 eV.", "Holes, whose edge lies at a point near k = (0.26, 0.26, 1): 1.63 mₑ in the ab plane and 97 along c, with a harmonic mean of 2.43. Their density-of-states mass, with all bands and valleys, is 12.9 mₑ. At the edge's own wavevector, the next band lies 0.56 eV lower. Among the states within 0.1 eV of the edge, that vertical distance falls to zero.", "The remaining notes are on the crystal's structure and ground state.", "The crystal lies 63 meV per atom above another structure of this formula, one from the Materials Project in space group C2/c."]}, "run_times": {"this_property": ["r²SCAN single point with band energies, 3 runs (9 atoms, 64 k-points): from 8 s (bands at 2 k-points) to 20 s (bands at 112 k-points) on 4 vCPUs (AMD EPYC), summing to 40 s.", "r²SCAN single point with band energies, 4 runs (9 atoms, 64 k-points): from 12 s (bands at 270 k-points) to 18 s (bands at 250 k-points) on 16 vCPUs (AMD EPYC), summing to 58 s.", "BoltzTraP2, band interpolation and Boltzmann transport (9 atoms, 6 bands, 640 irreducible k-points): 22 s on 4 vCPUs (AMD EPYC).", "Together these used 20 vCPU-minutes."]}}